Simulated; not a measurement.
{"formula": "Ca2Ta2O7", "space_group": "Cmcm", "property": "Bader charges", "method": {"name": "r²SCAN, with Bader's analysis of the density", "program": "our DFT code", "known_error": "In our tests on over 100 crystals, our DFT code's and VASP's mean charges of an element differed by 0.01 e in the median, and by about 0.3 e at most, in perchlorates, where our DFT code's match a calculation with all the electrons."}, "notes": ["Sites are numbered by element in the order of the structure's list, and are given only where an element's atoms differ by 0.05 e or more.", "A Bader charge is not an oxidation state: in a salt it's usually smaller, and in an alloy it also counts how the atoms share the space.", "Our own script averages the atoms' charges, and gives any maximum of the density on a bond between two like atoms of a non-metal or metalloid to those atoms.", "The values leave out spin–orbit coupling.", "The remaining notes are on the crystal's structure and ground state.", "In a wide-gap oxide of Ti, V, Nb, Ta, Mo or W, the gap in r²SCAN is typically 0 to 15% below the measured edge of absorption, by our tests."], "caution": "The crystal's structure or ground state is in some doubt; see the notes after the results.", "values": {"mean_charges_e": {"Ca": 1.65, "Ta": 3.03, "O": -1.34}, "charges_of_unlike_sites_e": {"O1": -1.38, "O2": -1.34, "O3": -1.32, "O4": -1.33, "O5": -1.32}, "mean_basin_volumes_Å3": {"Ca": 12.6, "Ta": 9.0, "O": 14.7}}, "structure": {"cell": {"a": 3.892, "b": 27.05, "c": 5.585}, "sites": [["Ca", "4c", 0, 0.2808, 0.25], ["Ca", "4c", 0, 0.5566, 0.25], ["Ta", "4c", 0, 0.1603, 0.25], ["Ta", "4c", 0, 0.9457, 0.25], ["O", "4a", 0, 0, 0], ["O", "4c", 0, 0.454, 0.25], ["O", "4c", 0, 0.6485, 0.25], ["O", "8f", 0, 0.099, 0.0142], ["O", "8f", 0, 0.2079, 0.0048]], "relaxed_in": "r²SCAN", "starting_structure": "a guess, made by putting other elements into another crystal's structure, and relaxing or resizing it with learned potentials"}, "ground_state": {"method": "r²SCAN", "program": "our DFT code", "energy_above_hull_meV_per_atom": 36, "magnetic_order": "none"}, "notes_on_the_results": {"notes": ["The remaining notes are on the crystal's structure and ground state.", "The crystal lies 36 meV per atom above another structure of this formula, one built by analogy with a form of Ca₂Nb₂O₇, in space group P2_1.", "Another structure of this formula, a measured one (COD 1001177) in space group Fd-3m, lies 21 meV per atom below the crystal."]}, "run_times": {"this_property": ["Our DFT code, r²SCAN single point with Bader charges (22 atoms, 160 k-points): 14 s on 16 vCPUs (AMD EPYC)."]}}